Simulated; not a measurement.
{"formula": "CuAu2InO6", "space_group": "C2/c", "property": "Seebeck coefficient against doping and temperature", "of": {"carriers": "electrons"}, "method": {"name": "Boltzmann equation at a constant relaxation time, on HSE06's bands with spin–orbit coupling, as our own script fitted them to its levels and r²SCAN's", "program": "The DFT code and BoltzTraP2 26.3.1", "known_error": "In our tests on 16 doped crystals with gaps under 1 eV in r²SCAN, it missed 66 measured coefficients by 20 μV/K in the median, and nine in ten by under 70."}, "notes": ["BoltzTraP2 interpolated the bands from 222 k-points that symmetry leaves distinct, and misses further points near the edges by about 1 meV.", "Each mass is that of one parabolic band with as many electrons and the same conductivity or Seebeck coefficient.", "The values without an axis are for grains of all orientations side by side. In so low a symmetry the axes are the conductivity's principal ones, which are found anew at each doping and temperature.", "While one sign of carrier conducts, the coefficient depends on how the relaxation time changes with energy, and not on its length. The second set of values has scattering in proportion to the density of states, which in doped crystals missed measurements by more, nearly always falling short, and sometimes had the wrong sign.", "The highest power factor is sought among the dopings of 10¹⁷ to 10²¹ per cm³ that give the coefficient the carriers' own sign, and leave the Fermi level within 0.5 eV of the gap.", "Doping only moves the Fermi level in the static crystal's bands, which is crude at 10²¹ per cm³. Phonon drag and polarons are left out, and whether the crystal can be so doped or so heated isn't calculated.", "The remaining notes are on the crystal's structure and ground state.", "r²SCAN binds monovalent Cu in oxides too weakly against divalent Cu and the metal, by about 0.1 eV for each Cu atom in our test against measurement. So it makes Cu₂O unstable against CuO and Cu, though the real one is stable.", "r²SCAN+rVV10 puts Cu's and Ag's filled d levels too high, so such a compound's gap is typically 0.8 to 1.5 eV too narrow, and can close."], "caution": "Some of these results are doubtful; see the notes after them.", "values": {"net_doping_per_cm3": [1e+18, 1e+19, 1e+20, 1e+21], "seebeck_coefficient_microvolt_per_K": {"300 K": [-637, -439, -247, -79], "600 K": [-710, -512, -314, -121], "900 K": [-744, -545, -347, -149]}, "seebeck_coefficient_with_scattering_by_density_of_states_microvolt_per_K": {"300 K": [-574, -376, -189, -54], "600 K": [-667, -469, -273, -94], "900 K": [-710, -512, -315, -122]}, "seebeck_coefficient_by_axis_microvolt_per_K": {"best conducting": {"300 K": [-633, -435, -257, -90], "600 K": [-724, -526, -329, -136], "900 K": [-755, -557, -358, -160]}, "second": {"300 K": [-648, -450, -243, -67], "600 K": [-697, -499, -301, -102], "900 K": [-729, -530, -332, -133]}, "third": {"300 K": [-597, -399, -205, -55], "600 K": [-682, -484, -288, -114], "900 K": [-737, -539, -343, -160]}}, "conductivity_over_relaxation_time_1e18_per_ohm_m_s": {"300 K": [0.018, 0.18, 1.8, 15], "600 K": [0.015, 0.15, 1.5, 12], "900 K": [0.012, 0.12, 1.2, 9.9]}, "conductivity_over_relaxation_time_by_axis_1e18_per_ohm_m_s": {"best conducting": {"300 K": [0.026, 0.26, 2.6, 24], "600 K": [0.023, 0.23, 2.3, 21], "900 K": [0.019, 0.19, 1.9, 17]}, "second": {"300 K": [0.026, 0.26, 2.5, 20], "600 K": [0.019, 0.19, 1.9, 15], "900 K": [0.014, 0.14, 1.4, 11]}, "third": {"300 K": [0.0039, 0.038, 0.35, 1.8], "600 K": [0.0023, 0.023, 0.22, 1.5], "900 K": [0.0017, 0.017, 0.16, 1.3]}}, "undoped_seebeck_coefficient_microvolt_per_K": {"900 K": -448}, "undoped_seebeck_coefficient_with_scattering_by_density_of_states_microvolt_per_K": {"900 K": -728}, "undoped_seebeck_coefficient_by_axis_microvolt_per_K": {"best conducting": {"900 K": -544}, "second": {"900 K": -734}, "third": {"900 K": 609}}, "undoped_conductivity_over_relaxation_time_1e18_per_ohm_m_s": {"900 K": 0.0002}, "undoped_conductivity_over_relaxation_time_by_axis_1e18_per_ohm_m_s": {"best conducting": {"900 K": 0.0003}, "second": {"900 K": 0.0002}, "third": {"900 K": 8.2e-05}}, "undoped_carriers_of_each_sign_per_cm3": {"900 K": 1.2e+16}, "fermi_level_above_the_conduction_band_bottom_eV": {"300 K": [-0.13, -0.07, 0.0, 0.1], "600 K": [-0.31, -0.19, -0.07, 0.08], "900 K": [-0.52, -0.34, -0.16, 0.04]}, "conductivity_mass_in_electron_masses": {"300 K": [1.5, 1.5, 1.6, 1.9], "600 K": [1.9, 1.9, 1.9, 2.3], "900 K": [2.4, 2.4, 2.4, 2.8]}, "seebeck_mass_in_electron_masses": {"300 K": [3.0, 3.0, 3.1, 2.7], "600 K": [2.7, 2.7, 2.7, 2.3], "900 K": [2.3, 2.3, 2.3, 2.0]}, "highest_power_factor_over_relaxation_time_1e10_W_per_m_K2_s": {"300 K": 14, "600 K": 22, "900 K": 24}, "doping_at_that_power_factor_per_cm3": {"300 K": 3e+20, "600 K": 5e+20, "900 K": 6e+20}, "seebeck_coefficient_at_that_power_factor_microvolt_per_K": {"300 K": -154, "600 K": -182, "900 K": -192}, "gap_of_these_bands_eV": 1.81}, "structure": {"cell": {"a": 11.459, "b": 6.509, "c": 7.006, "beta": 103.86}, "sites": [["Cu", "4e", 0, 0.1214, 0.25], ["Au", "8f", 0.247, 0.3656, 0.2444], ["In", "4e", 0, 0.6305, 0.25], ["O", "8f", 0.069, 0.3309, 0.1358], ["O", "8f", 0.079, 0.0884, 0.6492], ["O", "8f", 0.195, 0.3876, 0.8587]], "relaxed_in": "r²SCAN+rVV10", "starting_structure": "a calculated one from the Alexandria database"}, "ground_state": {"method": "r²SCAN+rVV10", "program": "dft", "energy_above_hull_meV_per_atom": 44, "magnetic_order": "none"}, "notes_on_the_results": {"notes": ["The bands are r²SCAN's, corrected by a fit to HSE06's own levels at 50 k-points. Near the edges the fit misses a point that is left out of it by about 7 meV, on average.", "The bands have a gap of 1.81 eV, against a gap of 0.72 eV in r²SCAN with spin–orbit coupling.", "Within 0.3 eV of their bottom, the conduction bands have minima at the zone-boundary point k = (0.5, 0.5, −0.5) (2 valleys) and at a point near k = (0, 0.53, 0.5) (2 valleys, 0.24 eV higher). Here k is in the reciprocal axes of the conventional cell. Valleys with a barrier of under 15 meV between them count as one.", "The undoped values hang on the gap, and the coefficient above all on the assumption that electrons and holes have the same relaxation time. At 900 K they hold only for a perfect crystal, since a real one's defects can outnumber so few carriers. At 900 K the coefficient can be tens of μV/K off, since the sums count no state over 18 kT from the Fermi level. At 300 and 600 K the gap is too wide for the sums to give them."]}, "run_times": {"this_property": ["r²SCAN single point (20 atoms, 48 k-points): 14 s on 4 vCPUs (AMD EPYC).", "r²SCAN single point (20 atoms, 180 k-points): 15 s on 16 vCPUs (AMD EPYC).", "r²SCAN single point with band energies, 3 runs (20 atoms, 96 k-points): from 10 s (bands at 15 k-points) to 18 s (bands at 150 k-points) on 16 vCPUs (AMD EPYC), summing to 43 s.", "r²SCAN+SOC single point with band energies, 6 runs (20 atoms, 72 k-points): from 34 s (bands at 8 k-points) to 80 s (bands at 36 k-points) on 16 vCPUs (Intel Xeon), summing to 6.1 min.", "Gaussian-process model of a hybrid's correction to the bands, 4 runs: 2 to 3 s each on 4 vCPUs (AMD EPYC), summing to 9 s.", "HSE06+SOC single point with band energies, 6 runs (20 atoms, 18 k-points, light settings): from 1.7 min (bands at 6 k-points) to 2.6 min (bands at 9 k-points) on 32 vCPUs (Intel Xeon), summing to 12 min.", "BoltzTraP2, band interpolation and Boltzmann transport (20 atoms, 11 bands, 222 irreducible k-points): 6 s on 4 vCPUs (AMD EPYC).", "BoltzTraP2, band interpolation and search for valleys (20 atoms, 11 bands, 222 irreducible k-points): 2 s on 4 vCPUs (AMD EPYC).", "Together these used 8.4 vCPU-hours."]}}